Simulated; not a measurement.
{"formula": "C7H13InO2", "space_group": "P-1", "property": "band gap", "method": {"name": "HSE06, without phonons or spin–orbit coupling, but for the values that name the coupling", "program": "dft", "known_error": ""}, "notes": ["HSE06's band edges were sought on its k-mesh, at points where the ground state's bands lie at or near their edges, and where its own levels pointed to a narrower gap. So a place that symmetry doesn't fix is usually taken from those bands, and is only rough.", "Coordinates of k are in the reciprocal axes of the conventional cell."], "structure": {"cell": {"a": 7.619, "b": 8.083, "c": 8.383, "alpha": 101.21, "beta": 112.09, "gamma": 106.96}, "sites": [["In", "2i", -0.005, 0.2406, 0.0047], ["H", "2i", 0.0566, 0.8754, 0.3937], ["H", "2i", 0.184, 0.6815, 0.5982], ["H", "2i", 0.2055, 0.4155, 0.8459], ["H", "2i", 0.2943, 0.2437, 0.9031], ["H", "2i", 0.2789, 0.043, 0.5939], ["H", "2i", 0.3177, 0.3347, 0.627], ["H", "2i", 0.2999, 0.9363, 0.3993], ["H", "2i", 0.4056, 0.6413, 0.7221], ["H", "2i", 0.3494, 0.7809, 0.959], ["H", "2i", 0.3802, 0.458, 0.0743], ["H", "2i", 0.3881, 0.7658, 0.1766], ["H", "2i", 0.4117, 0.9794, 0.139], ["H", "2i", 0.4017, 0.7558, 0.5605], ["C", "2i", 0.1718, 0.1358, 0.3637], ["C", "2i", 0.2198, 0.4679, 0.4359], ["C", "2i", 0.2047, -0.0089, 0.4447], ["C", "2i", 0.2402, 0.3133, 0.4823], ["C", "2i", 0.2489, 0.3523, 0.9502], ["C", "2i", 0.3097, 0.6467, 0.5903], ["C", "2i", 0.3275, 0.8301, 0.0777], ["O", "2i", 0.0831, 0.0819, 0.1875], ["O", "2i", 0.1285, 0.4688, 0.2756]], "relaxed_in": "r²SCAN+rVV10", "starting_structure": "a measured one from the Crystallography Open Database"}, "values": {"band_gap_eV": 3.9, "gap_type": "indirect", "valence_top_at": "zone-boundary point k = (0, 0, 0.5)", "conduction_bottom_at": "near k = (0.17, 0.44, −0.13)", "least_direct_gap_eV": 4.03, "least_direct_gap_at": "near k = (0.19, 0.55, −0.42)", "band_gap_with_spin_orbit_eV": 3.9}, "ground_state": {"method": "r²SCAN+rVV10", "program": "dft", "energy_above_hull_meV_per_atom": 166, "band_gap_eV": 3.07, "magnetic_order": "none"}, "notes_on_the_results": {"notes": ["Spin–orbit coupling doesn't change the gap in r²SCAN on this structure, and so is taken not to change HSE06's.", "The remaining notes are on the crystal's structure and ground state.", "Its volume ends 10% smaller than in the measured structure from which it began. The calculation leaves out thermal and zero-point expansion."]}, "run_times": {"this_property": ["HSE06 single point with band energies (46 atoms, 18 k-points, bands at 8 k-points): 32 s on 16 vCPUs (Intel Xeon).", "r²SCAN single point, 2 runs (46 atoms): 8 s (3×3×3 k-mesh) and 20 s (96 k-points) on 16 vCPUs.", "r²SCAN single point with band energies, 3 runs (46 atoms, 3×3×3 k-mesh): from 12 s (bands at 60 k-points) to 18 s (bands at 124 k-points) on 16 vCPUs (Intel Xeon), summing to 42 s.", "r²SCAN+SOC single point with band energies (46 atoms, 3×3×3 k-mesh, with a search for the band edges over many further k-points): 27 s on 16 vCPUs (Intel Xeon).", "Together these used 34 vCPU-minutes.", "Of these, the runs added for a study of the band edges with spin–orbit coupling (methods run: r²SCAN, r²SCAN+SOC) used 26 vCPU-minutes.", "A calculation may also rest on runs that weren't added for it."]}}